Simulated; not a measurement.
{"formula": "CaLaFeSbO6", "space_group": "P1", "property": "relaxed structure and formation energy", "method": {"name": "r²SCAN+U (U = 2.5 eV on Fe)", "program": "dft", "known_error": "On oxides and halides with a U in our tests, it missed measured formation enthalpies by 0.03 eV per atom and volumes by 1% on average. Its competing phases and elements may have used one too. Put on one zero, their energies agreed within 0.13 meV per atom in nine of ten, but about one magnetic run in fifty ended in another state."}, "notes": ["The values with spin–orbit coupling rest on a further run, with no atom moved and the spins started along c. All the others leave it out.", "The hull is built from a list of measured and predicted phases of these elements, in the same method. Most of those were relaxed by a learned potential and then loosely by DFT, which in a few left the potential's cell as it was.", "The energies of the metals with a U, and of O₂, F₂ and Cl₂, each have a shift that is fitted to measured formation enthalpies.", "A label such as Ca1 counts that element's sites, in the structure's order.", "Our list of phases has no other structure of this formula, so none was compared.", "The relaxed crystal is itself among the listed phases, one from the Materials Project.", "Its gap is called direct or indirect in the zone of the magnetic cell, which is twice as large as the crystal's primitive cell and folds its bands.", "In our tests on oxides, the gap in r²SCAN with a U missed measured ones by 0.5 eV on average, and was about as often too wide as too narrow.", "r²SCAN+U can choose the wrong magnetic order, or give one to a crystal that really has none."], "caution": "Some of these results are doubtful; see the notes after them.", "values": {"formation_energy_eV_per_atom": -2.621, "energy_above_hull_meV_per_atom": 21, "band_gap_eV": 2.21, "gap_is_direct": true, "least_direct_gap_eV": 2.21, "density_g_per_cm3": 5.94, "volume_Å3_per_atom": 12.66, "magnetic_order": "antiferromagnetic", "kind_of_order_is_decided_in_this_method": true, "net_moment_μB_per_formula_unit": 0.0, "formation_energy_with_spin_orbit_eV_per_atom": -2.617, "band_gap_with_spin_orbit_eV": 2.22, "dimensions_of_bonding": 3, "is_polar": true, "nearest_neighbours_Å": {"Sb–O": 1.98, "Fe–O": 2.05, "Ca–O": 2.34, "La–O": 2.38}, "neighbours": {"Ca1 and Ca2": "8 O at 2.34 to 2.91 Å [more O from 3.29 Å]", "La1 and La2": "8 O at 2.38 to 2.87 Å [2 more O at 3.26 to 3.34 Å]", "Fe1 and Fe2": "6 O at 2.05 to 2.22 Å [FeO₆ octahedron, angles 85 to 94°]", "Sb1 and Sb2": "6 O at 1.98 to 2.01 Å [SbO₆ octahedron]", "O1, O6, O7 and O12": "1 Sb at 1.98 to 1.99 Å, 1 Fe at 2.17 to 2.19 Å, 1 La at 2.38 to 2.54 Å and 1 Ca at 2.34 to 2.44 Å", "O2": "1 Sb at 1.98 Å, 1 Fe at 2.19 Å, 1 La at 2.40 Å and 2 Ca at 2.54 and 2.91 Å", "O3, O8 and O9": "1 Sb at 1.98 to 2.00 Å, 1 Fe at 2.05 to 2.16 Å, 1 La at 2.42 to 2.44 Å and 2 Ca at 2.59 to 2.87 Å", "O4, O5, O10 and O11": "1 Sb at 1.99 to 2.01 Å, 1 Fe at 2.06 to 2.22 Å, 1 Ca at 2.38 to 2.41 Å and 2 La at 2.61 to 2.87 Å"}, "shortest_distances_of_other_pairs_Å": {"Ca–Fe": 3.22, "Ca–Sb": 3.23, "La–Fe": 3.25, "La–Sb": 3.28, "Ca–La": 3.79, "Fe–Sb": 3.92}, "lowest_mixture_of_other_formulas": [{"formula": "LaFeO3", "space_group": "Pnma", "share_of_atoms": 0.35, "formation_energy_eV_per_atom": -2.848, "structure_is_from": "the Materials Project"}, {"formula": "Ca2FeSbO6", "space_group": "P2_1/c", "share_of_atoms": 0.3, "formation_energy_eV_per_atom": -2.472, "structure_is_from": "the Materials Project"}, {"formula": "Ca2La3Sb3O14", "space_group": "R-3m", "share_of_atoms": 0.22, "formation_energy_eV_per_atom": -2.878, "structure_is_by_analogy": true}, {"formula": "Ca2Sb2O7", "space_group": "Imma", "share_of_atoms": 0.11, "formation_energy_eV_per_atom": -2.454, "structure_is_from": "the Materials Project"}, {"formula": "Sb", "share_of_atoms": 0.02}], "energy_above_that_mixture_meV_per_atom": 21}, "structure": {"cell": {"a": 5.555, "b": 5.691, "c": 8.011, "alpha": 90.35, "beta": 90.38, "gamma": 91.66}, "sites": [["Ca", "1a", 0, 0, 0], ["Ca", "1a", 0.4909, 0.3951, 0.4963], ["La", "1a", 0.0164, 0.903, 0.4952], ["La", "1a", 0.5282, 0.4922, 0.9955], ["Fe", "1a", 0.0116, 0.4474, 0.2477], ["Fe", "1a", 0.5119, 0.9473, 0.7467], ["Sb", "1a", 0.0128, 0.4461, 0.7458], ["Sb", "1a", 0.5088, 0.9494, 0.245], ["O", "1a", 0.1054, 0.411, 0.9843], ["O", "1a", 0.208, 0.1707, 0.6902], ["O", "1a", 0.2272, 0.1438, 0.2922], ["O", "1a", 0.305, 0.6474, 0.6974], ["O", "1a", 0.3141, 0.6569, 0.2977], ["O", "1a", 0.4106, 0.9192, 0.0079], ["O", "1a", 0.5991, 0.9827, 0.4839], ["O", "1a", 0.7108, 0.2373, 0.1976], ["O", "1a", 0.7257, 0.2396, 0.7941], ["O", "1a", 0.7947, 0.7578, 0.1978], ["O", "1a", 0.8252, 0.7278, 0.8039], ["O", "1a", 0.908, 0.4774, 0.5096]], "relaxed_in": "r²SCAN+U (U = 2.5 eV on Fe)", "before_relaxation": {"source": "a calculated one from the Materials Project", "space_group": "P1", "cell": {"a": 5.543, "b": 5.686, "c": 7.986, "alpha": 90.4, "beta": 90.5, "gamma": 91.8}, "sites": [["Ca", "1a", 0, 0, 0], ["Ca", "1a", 0.4905, 0.3949, 0.4961], ["La", "1a", 0.0154, 0.9021, 0.4957], ["La", "1a", 0.5289, 0.4922, 0.9958], ["Fe", "1a", 0.0111, 0.4476, 0.2478], ["Fe", "1a", 0.5126, 0.9463, 0.7465], ["Sb", "1a", 0.0132, 0.4454, 0.7461], ["Sb", "1a", 0.5081, 0.9492, 0.245], ["O", "1a", 0.1043, 0.4125, 0.9864], ["O", "1a", 0.2094, 0.1693, 0.6919], ["O", "1a", 0.2255, 0.1442, 0.292], ["O", "1a", 0.3069, 0.6483, 0.6989], ["O", "1a", 0.3116, 0.6555, 0.2961], ["O", "1a", 0.4121, 0.9205, 0.0062], ["O", "1a", 0.5975, 0.9802, 0.4854], ["O", "1a", 0.7119, 0.2384, 0.1997], ["O", "1a", 0.7241, 0.2375, 0.7935], ["O", "1a", 0.7948, 0.7566, 0.1988], ["O", "1a", 0.8231, 0.727, 0.8029], ["O", "1a", 0.9104, 0.4758, 0.5081]]}}, "notes_on_the_results": {"notes": ["DFT reaches this structure both by itself and after a learned potential has taken the relaxation's first steps. No distortion of lower symmetry was looked for, except any that an order of spins or orbitals brings, so the crystal may be unstable against one.", "Through its 8 O, each Ca shares faces with 1 Fe and 1 Sb, edges with 4 La, 2 Fe and 2 Sb, and corners with 4 Ca, 2 La, 1 Fe and 1 Sb. Through its 8 O, each La shares faces with 1 Fe and 1 Sb, edges with 4 Ca, 2 Fe and 2 Sb, and corners with 2 Ca, 4 La, 1 Fe and 1 Sb. Through its 6 O, each Fe shares faces with 1 Ca and 1 La, edges with 2 Ca and 2 La, and corners with 1 Ca, 1 La and 6 Sb. Through its 6 O, each Sb shares faces with 1 Ca and 1 La, edges with 2 Ca and 2 La, and corners with 1 Ca, 1 La and 6 Fe.", "The formation energy is relative to fcc Ca, double hcp La, Fe's fitted energy, rhombohedral Sb and O₂'s fitted energy.", "Occupations of the d shells' natural orbitals, out of 1 for each spin, with U = 2.5 eV on Fe: Fe1, majority 1.00 × 2, 0.99 × 3 and minority 0.98, 0.13, 0.08, 0.04 × 2; Fe2, majority 1.00 × 2, 0.99 × 3 and minority 0.98, 0.13, 0.08, 0.04 × 2.", "The electrons with a U may settle in several states, and this is the lowest that a search found in this cell."]}, "run_times": {"relaxation_and_ground_state": ["The learned potential PET-OMat, first guess at the structure, which DFT may not use (20 atoms): 9 s on 4 vCPUs (AMD EPYC).", "r²SCAN+U single point, 9 runs: from 25 s (20 atoms, 36 k-points, light settings) to 5.9 min (20 atoms, 180 k-points, spin-polarised) on 4 vCPUs, summing to 13 min.", "r²SCAN+U single point, 19 runs (spin-polarised): from 15 s (40 atoms, 16 k-points, light settings) to 2.2 min (40 atoms, 90 k-points) on 16 vCPUs, summing to 9.8 min.", "r²SCAN+U search for the lowest filling of the orbitals, 3 runs (spin-polarised, light settings): from 67 s (40 atoms, 8 k-points) to 5.8 min (20 atoms, 12 k-points) on 4 vCPUs (Intel Xeon), summing to 9.4 min.", "r²SCAN+U relaxation, 2 runs (20 atoms, spin-polarised): 45 s (24 k-points, 6 steps) and 1.8 min (36 k-points, 8 steps) on 4 vCPUs (AMD EPYC 9R45).", "r²SCAN+U single point with band energies, 3 runs (40 atoms, spin-polarised): from 4 s (16 k-points, bands at 14 k-points) to 10 s (90 k-points, bands at 88 k-points) on one H100 GPU, summing to 22 s.", "r²SCAN+U+SOC single point with band energies (40 atoms, 16 k-points, bands at 14 k-points): 9.1 min on 16 vCPUs (Intel Xeon 6975P-C).", "Together these used 6.7 vCPU-hours and 22 s of an H100."]}}